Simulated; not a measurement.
{"formula": "Sc4GeSbTe2", "space_group": "P2/m", "property": "relaxed structure and formation energy", "method": {"name": "r²SCAN", "program": "dft", "known_error": "On compounds other than oxides and halides in our tests, it missed measured formation enthalpies by 0.06 eV per atom and volumes by 1.6% on average. Its competing phases and elements may have used any of our builds. Put on one zero, their energies agreed within 0.13 meV per atom in nine of ten, but about one magnetic run in fifty ended in another state."}, "notes": ["A learned potential took the relaxation's first steps, and DFT finished it. No distortion of lower symmetry was looked for, except any that an order of spins or orbitals brings, so the crystal may be unstable against one.", "The values with spin–orbit coupling rest on a further run, with no atom moved. All the others leave it out.", "The hull is built from a list of measured and predicted phases of these elements, in the same method. Most of those were relaxed by a learned potential and then loosely by DFT, which in a few left the potential's cell as it was.", "In our tests the cohesive energies of 22 transition metals missed by 0.4 eV per atom on average, and a compound carries its elements' errors in proportion.", "The states at the Fermi level are averaged over about 0.1 eV.", "A label such as Sc1 counts that element's sites, in the structure's order.", "Our list of phases has no other structure of this formula, so none was compared."], "values": {"formation_energy_eV_per_atom": -1.222, "energy_above_hull_meV_per_atom": 15, "cohesive_energy_eV_per_atom": 4.61, "band_gap_eV": 0.0, "states_at_fermi_level_per_eV_per_atom": 0.32, "unenhanced_sommerfeld_coefficient_mJ_per_K2_per_mol_of_atoms": 0.75, "density_g_per_cm3": 5.33, "volume_Å3_per_atom": 24.49, "magnetic_order": "none", "formation_energy_with_spin_orbit_eV_per_atom": -1.218, "band_gap_with_spin_orbit_eV": 0.0, "states_at_fermi_level_with_spin_orbit_per_eV_per_atom": 0.32, "dimensions_of_bonding": 3, "is_polar": false, "nearest_neighbours_Å": {"Sc–Ge": 2.73, "Sc–Sb": 2.87, "Sc–Te": 2.95}, "neighbours": {"Sc1": "1 Ge at 2.73 Å, 2 Sb at 2.87 Å and 3 Te (2 at 2.95 and 1 at 3.08 Å)", "Sc2": "2 Ge at 2.76 Å, 1 Sb at 2.88 Å and 3 Te (1 at 2.95 and 2 at 3.06 Å)", "Ge": "6 Sc (2 at 2.73 and 4 at 2.76 Å) [octahedron, angles 84 to 96°]", "Sb": "6 Sc (4 at 2.87 and 2 at 2.88 Å) [octahedron, angles 84 to 96°]", "Te1": "6 Sc at 2.95 Å [TeSc₆ octahedron, angles 83 to 97°]", "Te2": "6 Sc (4 at 3.06 and 2 at 3.08 Å) [TeSc₆ octahedron, angles 84 to 96°]"}, "shortest_distances_of_other_pairs_Å": {"Sc–Sc": 3.71}, "lowest_mixture_of_other_formulas": [{"formula": "Sc2GeTe", "space_group": "P6_3/mmc", "share_of_atoms": 0.5, "formation_energy_eV_per_atom": -1.204, "structure_is_by_analogy": true}, {"formula": "Sc2SbTe", "space_group": "P6_3/mmc", "share_of_atoms": 0.5, "formation_energy_eV_per_atom": -1.27, "structure_is_by_analogy": true}], "energy_above_that_mixture_meV_per_atom": 15}, "structure": {"cell": {"a": 7.105, "b": 4.087, "c": 7.146, "beta": 109.22}, "sites": [["Sc", "2m", 0.2415, 0, 0.7719], ["Sc", "2n", 0.2274, 0.5, 0.2216], ["Ge", "1a", 0, 0, 0], ["Sb", "1e", 0.5, 0.5, 0], ["Te", "1f", 0, 0.5, 0.5], ["Te", "1g", 0.5, 0, 0.5]], "relaxed_in": "r²SCAN", "before_relaxation": {"source": "a calculated one from the Alexandria database", "space_group": "P2/m", "cell": {"a": 7.112, "b": 4.088, "c": 7.15, "beta": 109.19}, "sites": [["Sc", "2m", 0.2413, 0, 0.7705], ["Sc", "2n", 0.2279, 0.5, 0.2228], ["Ge", "1a", 0, 0, 0], ["Sb", "1e", 0.5, 0.5, 0], ["Te", "1f", 0, 0.5, 0.5], ["Te", "1g", 0.5, 0, 0.5]]}}, "notes_on_the_results": {"notes": ["Through its 3 Te, each Sc shares edges with 3 Sc, and corners with 9 Sc (Sc–Te–Sc 83 to 180°). That count leaves out Ge and Sb.", "The formation energy is relative to hcp Sc (ferromagnetic in r²SCAN, unlike the real metal; the moments lower that metal by about 40 meV per Sc atom), diamond Ge, rhombohedral Sb and trigonal Te.", "No lower state came from starting with parallel spins."]}, "run_times": {"relaxation_and_ground_state": ["The learned potential PET-MAD, first guess at the structure, which DFT may not use (8 atoms): 12 s on 4 vCPUs (AMD EPYC).", "r²SCAN single point, 4 runs (8 atoms): from 13 s (54 k-points, spin-polarised) to 22 s (168 k-points, spin-polarised, light settings) on 4 vCPUs (AMD EPYC), summing to 69 s.", "r²SCAN single point (8 atoms, 420 k-points): 8 s on 16 vCPUs (AMD EPYC).", "r²SCAN relaxation (8 atoms, 224 k-points, 4 steps): 11 s on 16 vCPUs (AMD EPYC).", "r²SCAN single point with band energies (8 atoms, 240 k-points, bands at 324 k-points): 13 s on 16 vCPUs (AMD EPYC).", "r²SCAN single point with density of states (8 atoms, 96 k-points, 768-point k-mesh for the density of states): 10 s on 16 vCPUs (AMD EPYC).", "r²SCAN+SOC single point with density of states (8 atoms, 96 k-points, 768-point k-mesh for the density of states): 33 s on 16 vCPUs (AMD EPYC).", "Together these used 25 vCPU-minutes."]}}